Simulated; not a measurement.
{"formula": "Ca2MnIr4Ge3", "space_group": "P-4m2", "property": "magnetic moments under pressure", "method": {"name": "r²SCAN, from cells of slightly less and more volume with the shape and atoms relaxed, at 0 K", "program": "dft", "known_error": "In our tests of r²SCAN on three strongly magnetic metals, the net moment's fall with pressure was within 12% of the measured one in two of them, but three times too small in YFe₂, and in 29 crystals whose d ln m/d ln V was 1 or more, another meta-GGA found no magnetic order in half, and typically differed by a factor of two in the rest."}, "notes": ["The values leave out spin–orbit coupling.", "The remaining notes are on the crystal's structure and ground state.", "A non-collinear magnetic order, of which none was calculated, may be lower.", "r²SCAN can give a metal moments that are too large, or that the real one lacks, and can choose the wrong order."], "values": {"log_moment_slope_with_log_volume": 0.48, "hydrostatic_bulk_modulus_GPa": 145}, "structure": {"cell": {"a": 4.166, "c": 10.311}, "sites": [["Ca", "2g", 0, 0.5, 0.2532], ["Mn", "1a", 0, 0, 0], ["Ir", "1c", 0.5, 0.5, 0.5], ["Ir", "1d", 0, 0, 0.5], ["Ir", "2g", 0, 0.5, 0.8663], ["Ge", "1b", 0.5, 0.5, 0], ["Ge", "2g", 0, 0.5, 0.6285]], "relaxed_in": "r²SCAN", "starting_structure": "a calculated one from the Alexandria database"}, "ground_state": {"method": "r²SCAN", "program": "dft", "energy_above_hull_meV_per_atom": 5, "magnetic_order": "antiferromagnetic"}, "notes_on_the_results": {"notes": ["With 2% less and more volume (steps of 0.02 in ln V), and the shape and atoms relaxed, in the same magnetic order, the pressure changes by +3.03 and −2.76 GPa, which is a bulk modulus of 145 GPa. Each 1% of volume changes a by 0.36% and c by 0.27%.", "The integral of the spin density's size, which is 0.50 μB per atom, changes by −0.98% when squeezed and by +0.92% when stretched, so d ln m/d ln V is 0.48."]}, "run_times": {"this_property": ["r²SCAN relaxation in a fixed cell, 5 runs (20 atoms, 294 k-points, spin-polarised): from 63 s (3 steps) to 1.9 min (4 steps) on 16 vCPUs, summing to 7.9 min."]}}